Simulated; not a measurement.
{"material": "amorphous SiO₂/largely crystalline HfO₂ with an oxide layer of 50% Ge and 50% In", "family": "dipole layers between amorphous silica and largely crystalline hafnia", "design": {"dopant": "In", "codopant": "Ge", "share": 50}, "added_cations_1e14_per_cm2": {"Ge": 3.63, "In": 3.63}, "method": "Learned potentials made this structure. NEP89 quenched the two films, and PET-MAD relaxed them, and then, with every mass set to 25 u, melted the middle of the stack at 5000 K, held it at 3200 K for 4.5 ps, cooled it to 1400 K in 9 ps and then to 100 K, and relaxed it. r²SCAN at 500 eV (PAW, Γ point, dipole correction) then relaxed it for up to 12 steps, towards 0.12 eV/Å. Atoms tagged 0 stayed where the potentials put them, and those tagged 2 moved as one body. The undoped stacks' and crystalline oxides' values were calculated beforehand in the DFT code, with the same PAW files. A threshold shift is the vacuum step of a blank, which is the same stack with a layer of HfO₂, less this stack's.", "check_against_measurements": "This method missed its check: for six elements, differences between mean shifts were 0.32 V off, where 0.25 was allowed and predicting no change gives 0.44. That supports a large change's direction, and not its size. The other quantities are unchecked. No measured shift was compared for Ge. No measured shift was compared for In.", "limits": "There is no silicon channel, gate metal or fixed charge, and the layer was put at the interface by hand. The potentials have no explicit long-range electrostatics. PET-MAD's energies favour large dipoles more than r²SCAN's do, so it probably exaggerates differences between layers. The slab's free faces can set its gap. The melt's height is fixed by an assumed volume for each oxide, which the added thickness mostly repeats.", "note": "This is one small glass. Its step scatters from glass to glass by 0.6 to 1.2 V, depending on the layer, so only the mean of many is a prediction. A state's shares are as the DFT code divides it among the atoms, and another division would give other shares.", "zero_of_the_shifts": "The blank only adds HfO₂ to HfO₂, which should shift nothing, yet its vacuum step lies 0.26 ± 0.05 V from that of the stack with no layer, for an unknown cause. So the zero of these shifts is unsure by about that much, and those from the blank were mostly more negative than the measured ones. This layer's mean shift is negative from the blank and positive from the stack with no layer, so the calculation doesn't show which way it moves a threshold.", "threshold_shift_of_all_cells_V": {"mean": -0.031, "standard_error": 0.067, "cells": 126, "mean_from_the_stack_with_no_layer": 0.234}, "r2SCAN": {"vacuum_step_hafnia_less_silica_eV": -1.663, "slab_gap_eV": 2.903, "highest_filled_state_shares": {"Si": 0.0, "O": 0.95, "Hf": 0.0, "In": 0.04, "Ge": 0.0}, "lowest_empty_state_shares": {"Si": 0.01, "O": 0.58, "Hf": 0.07, "In": 0.29, "Ge": 0.05}, "threshold_shift_V": 0.062, "largest_force_left_eV_per_angstrom": 0.241, "dopants": {"Ge": {"effective_coordination_number": 4.74, "oxygen_bond_angstrom": 1.815, "share_of_its_oxygens_on_Si": 0.22, "share_of_its_oxygens_on_Hf": 0.56}, "In": {"effective_coordination_number": 4.55, "oxygen_bond_angstrom": 2.139, "share_of_its_oxygens_on_Si": 0.13, "share_of_its_oxygens_on_Hf": 0.53}}, "Si_O_Si_bridges": 45, "oxygens_on_one_Si": 6, "O_O_bonds": 0}, "structure_from_the_learned_potentials": {"cell_angstrom": [10.5, 10.5, 29.0], "elements": "Si Si Si Si O Si O O O O O O O O Si O Si O O O O Si Si O Si O Si Si O Si O Si O O Si O O Si Si O Si O O O Si O Si O O O O O O O O Si O O O Si O O O O O O Si O O O Si O O O O Hf Hf Hf O O Hf O Hf O Hf O O Hf O O Hf Hf O O Hf Hf O O Hf Hf O O O O Hf O O Hf O Hf O O Hf O O O O O O O Hf O O O O Hf Hf O O O O O Hf Hf O O O O O O O O Hf Hf O O In In Ge O O O O Ge O O O In O O Ge O In Ge O O", "tags": "1011010101001010100110011001000000101001000111001101111100101101010111101222222221111221111221211111112211122121212122121112112122111222121222221111111111111111111111", "positions_angstrom": [[6.018, 0.375, 13.175], [0.029, 0.477, 6.238], [4.278, 1.208, 10.925], [1.407, 1.081, 9.903], [0.359, 4.674, 5.598], [9.441, 2.624, 11.093], [9.82, 3.483, 7.62], [8.69, 1.314, 11.633], [0.684, 6.24, 7.808], [6.9, 10.057, 12.085], [0.181, 1.954, 5.586], [3.672, 9.9, 7.89], [10.212, 7.508, 10.115], [10.15, 7.222, 5.609], [4.424, 3.896, 9.527], [7.643, 7.976, 5.687], [10.321, 6.138, 9.202], [6.54, 6.491, 7.485], [8.519, 3.264, 5.318], [4.898, 10.485, 10.052], [2.61, 6.325, 11.459], [5.299, 6.483, 8.497], [2.772, 0.63, 7.288], [5.856, 3.541, 18.235], [8.327, 10.284, 11.362], [7.267, 3.893, 7.54], [9.726, 9.904, 8.758], [0.42, 3.723, 13.486], [4.418, 3.445, 7.989], [9.18, 8.419, 6.114], [9.658, 9.838, 5.438], [4.358, 3.107, 6.418], [4.987, 6.878, 5.406], [2.139, 1.494, 8.516], [1.93, 4.902, 11.096], [1.559, 10.446, 6.446], [5.371, 9.9, 14.348], [0.732, 6.16, 6.178], [6.57, 6.749, 5.897], [5.217, 7.994, 9.102], [3.713, 6.039, 6.069], [9.44, 8.628, 7.733], [3.912, 6.239, 7.673], [4.909, 2.607, 10.377], [4.19, 9.234, 9.309], [3.83, 8.306, 12.783], [8.556, 4.02, 8.495], [9.779, 0.637, 7.682], [4.775, 1.086, 12.441], [9.618, 6.725, 12.618], [2.232, 6.563, 5.676], [0.355, 2.178, 10.417], [5.34, 5.268, 9.597], [9.384, 9.247, 12.005], [8.503, 3.261, 9.919], [10.215, 7.905, 11.702], [7.074, 5.351, 5.247], [8.817, 5.601, 8.818], [9.682, 3.536, 12.405], [9.993, 3.36, 6.009], [0.563, 5.117, 10.23], [2.65, 1.035, 10.948], [3.708, 4.437, 5.721], [0.597, 10.158, 9.641], [3.584, 1.677, 6.33], [1.677, 4.058, 12.46], [7.146, 3.866, 5.915], [2.939, 4.168, 10.081], [3.006, 8.644, 10.264], [8.438, 10.004, 9.75], [2.717, 7.918, 11.696], [5.812, 2.971, 5.685], [7.79, 0.264, 20.106], [0.73, 6.654, 23.7], [7.734, 6.654, 23.693], [4.233, 0.035, 22.223], [5.982, 2.7, 23.323], [7.733, 0.037, 22.224], [5.983, 4.17, 21.931], [9.485, 6.699, 21.738], [9.482, 2.699, 23.33], [4.409, 9.862, 16.618], [4.483, 9.436, 18.619], [2.501, 10.259, 18.432], [0.423, 9.571, 18.296], [5.984, 6.698, 21.738], [9.484, 4.17, 21.939], [3.947, 3.612, 17.518], [9.296, 0.145, 14.506], [3.979, 2.743, 19.517], [7.785, 3.981, 17.734], [7.733, 5.285, 22.22], [7.729, 3.847, 23.751], [0.766, 5.479, 20.091], [0.733, 5.287, 22.226], [0.738, 4.076, 18.442], [0.722, 2.735, 19.914], [9.173, 0.322, 18.062], [6.06, 0.732, 16.034], [2.429, 1.454, 19.617], [2.462, 5.065, 18.119], [6.776, 6.004, 17.701], [2.48, 1.451, 21.741], [2.482, 9.423, 21.939], [9.419, 1.664, 19.595], [0.55, 0.193, 20.003], [9.051, 8.451, 18.748], [0.731, 0.037, 22.226], [5.985, 1.447, 21.74], [5.901, 6.646, 19.5], [2.479, 6.701, 21.742], [6.734, 1.347, 14.23], [4.233, 5.286, 22.222], [6.38, 8.594, 19.056], [4.234, 6.652, 23.696], [7.305, 9.467, 16.705], [9.482, 9.422, 21.934], [4.234, 3.845, 23.749], [4.319, 0.367, 20.116], [5.984, 9.419, 21.934], [5.882, 1.965, 19.672], [9.757, 2.826, 17.704], [7.736, 5.868, 20.108], [0.732, 1.405, 23.701], [9.548, 5.286, 18.134], [9.582, 6.671, 19.58], [2.483, 2.699, 23.326], [7.819, 2.913, 19.549], [7.731, 9.096, 23.751], [0.73, 9.097, 23.752], [4.124, 7.226, 17.882], [0.57, 2.5, 14.529], [2.687, 6.639, 19.541], [2.482, 7.95, 23.327], [4.233, 9.094, 23.75], [0.733, 3.847, 23.753], [4.017, 8.087, 20.048], [7.733, 1.404, 23.7], [4.338, 5.472, 20.084], [4.232, 1.403, 23.695], [2.483, 4.172, 21.937], [9.482, 1.45, 21.744], [5.983, 7.948, 23.323], [9.482, 7.948, 23.324], [7.541, 2.4, 16.479], [1.015, 7.752, 18.942], [9.521, 1.671, 15.79], [2.706, 0.719, 16.286], [7.699, 9.752, 18.503], [1.213, 8.359, 12.234], [4.409, 1.996, 16.313], [0.196, 5.013, 14.465], [2.583, 10.099, 14.485], [4.04, 6.656, 16.187], [10.289, 7.821, 15.23], [0.754, 10.482, 16.526], [2.818, 7.603, 15.355], [0.506, 9.593, 14.487], [6.121, 0.574, 18.23], [2.133, 2.467, 17.715], [9.704, 6.438, 14.379], [5.3, 7.498, 15.254], [7.189, 7.444, 16.156], [3.904, 8.811, 14.5], [4.216, 4.954, 16.081], [8.198, 6.015, 15.156]]}, "structure_after_r2SCAN": {"cell_angstrom": [10.5, 10.5, 29.0], "elements": "Si Si Si Si O Si O O O O O O O O Si O Si O O O O Si Si O Si O Si Si O Si O Si O O Si O O Si Si O Si O O O Si O Si O O O O O O O O Si O O O Si O O O O O O Si O O O Si O O O O Hf Hf Hf O O Hf O Hf O Hf O O Hf O O Hf Hf O O Hf Hf O O Hf Hf O O O O Hf O O Hf O Hf O O Hf O O O O O O O Hf O O O O Hf Hf O O O O O Hf Hf O O O O O O O O Hf Hf O O In In Ge O O O O Ge O O O In O O Ge O In Ge O O", "tags": "1011010101001010100110011001000000101001000111001101111100101101010111101222222221111221111221211111112211122121212122121112112122111222121222221111111111111111111111", "positions_angstrom": [[6.046, 0.428, 12.987], [0.029, 0.477, 6.238], [4.248, 1.236, 10.87], [1.398, 1.096, 9.895], [0.359, 4.674, 5.598], [9.466, 2.592, 11.071], [9.82, 3.483, 7.62], [8.774, 1.231, 11.535], [0.684, 6.24, 7.808], [6.852, 10.065, 11.901], [0.181, 1.954, 5.586], [3.672, 9.9, 7.89], [10.244, 7.512, 10.046], [10.15, 7.222, 5.609], [4.428, 3.924, 9.51], [7.643, 7.976, 5.687], [10.324, 6.123, 9.178], [6.54, 6.491, 7.485], [8.519, 3.264, 5.318], [4.867, 10.496, 10.031], [2.559, 6.396, 11.441], [5.299, 6.483, 8.497], [2.772, 0.63, 7.288], [5.716, 3.619, 17.843], [8.325, 10.223, 11.293], [7.267, 3.893, 7.54], [9.726, 9.904, 8.758], [0.506, 3.691, 13.456], [4.418, 3.445, 7.989], [9.18, 8.419, 6.114], [9.658, 9.838, 5.438], [4.358, 3.107, 6.418], [4.987, 6.878, 5.406], [2.139, 1.494, 8.516], [1.936, 4.958, 11.066], [1.559, 10.446, 6.446], [5.394, 9.979, 14.146], [0.732, 6.16, 6.178], [6.57, 6.749, 5.897], [5.21, 7.992, 9.11], [3.713, 6.039, 6.069], [9.44, 8.628, 7.733], [3.912, 6.239, 7.673], [4.896, 2.622, 10.332], [4.181, 9.232, 9.293], [3.805, 8.427, 12.694], [8.556, 4.02, 8.495], [9.779, 0.637, 7.682], [4.767, 1.17, 12.374], [9.78, 6.571, 12.511], [2.232, 6.563, 5.676], [0.385, 2.238, 10.372], [5.364, 5.273, 9.593], [9.239, 9.073, 11.962], [8.51, 3.276, 9.938], [10.208, 7.844, 11.63], [7.074, 5.351, 5.247], [8.817, 5.601, 8.818], [9.739, 3.416, 12.445], [9.993, 3.36, 6.009], [0.555, 5.108, 10.216], [2.627, 1.057, 10.95], [3.708, 4.437, 5.721], [0.565, 10.184, 9.674], [3.584, 1.677, 6.33], [1.717, 4.127, 12.447], [7.146, 3.866, 5.915], [2.954, 4.229, 10.069], [2.949, 8.666, 10.191], [8.415, 9.955, 9.694], [2.693, 7.993, 11.649], [5.812, 2.971, 5.685], [7.662, 0.308, 19.67], [0.6, 6.715, 23.281], [7.603, 6.714, 23.274], [4.103, 0.096, 21.803], [5.852, 2.76, 22.904], [7.602, 0.098, 21.805], [5.852, 4.231, 21.511], [9.355, 6.759, 21.318], [9.352, 2.76, 22.91], [4.187, 9.899, 16.187], [4.302, 9.5, 18.191], [2.351, 10.24, 18.163], [0.35, 9.603, 17.913], [5.854, 6.758, 21.318], [9.353, 4.231, 21.52], [3.824, 3.707, 17.14], [9.386, 0.185, 14.099], [3.832, 2.804, 19.111], [7.654, 4.053, 17.364], [7.603, 5.346, 21.801], [7.598, 3.908, 23.331], [0.626, 5.516, 19.68], [0.603, 5.348, 21.806], [0.607, 4.133, 18.024], [0.592, 2.793, 19.5], [9.067, 0.367, 17.637], [5.899, 0.849, 15.733], [2.301, 1.494, 19.201], [2.332, 5.127, 17.725], [6.63, 6.048, 17.321], [2.349, 1.511, 21.321], [2.351, 9.484, 21.52], [9.298, 1.724, 19.186], [0.389, 0.257, 19.602], [8.931, 8.499, 18.382], [0.6, 0.098, 21.807], [5.854, 1.508, 21.321], [5.755, 6.72, 19.104], [2.349, 6.762, 21.323], [6.818, 1.398, 13.995], [4.102, 5.346, 21.802], [6.241, 8.652, 18.651], [4.104, 6.713, 23.277], [7.195, 9.537, 16.338], [9.351, 9.482, 21.515], [4.103, 3.905, 23.329], [4.192, 0.441, 19.715], [5.853, 9.48, 21.514], [5.732, 2.032, 19.269], [9.63, 2.864, 17.31], [7.606, 5.911, 19.696], [0.602, 1.465, 23.282], [9.413, 5.333, 17.72], [9.454, 6.707, 19.168], [2.352, 2.76, 22.907], [7.685, 2.963, 19.164], [7.601, 9.156, 23.331], [0.599, 9.158, 23.332], [3.982, 7.262, 17.508], [0.823, 2.446, 14.467], [2.56, 6.702, 19.139], [2.351, 8.01, 22.908], [4.103, 9.155, 23.331], [0.602, 3.908, 23.334], [3.911, 8.139, 19.649], [7.602, 1.465, 23.28], [4.204, 5.517, 19.671], [4.102, 1.463, 23.276], [2.352, 4.232, 21.518], [9.352, 1.511, 21.324], [5.853, 8.008, 22.904], [9.351, 8.009, 22.904], [7.396, 2.415, 16.203], [0.871, 7.764, 18.537], [9.33, 1.514, 15.567], [2.324, 1.262, 15.513], [7.595, 9.76, 18.118], [1.162, 8.429, 12.17], [4.244, 2.117, 15.877], [0.125, 4.892, 14.509], [2.494, 10.253, 14.101], [3.854, 6.704, 15.808], [10.177, 7.789, 15.092], [0.697, 10.538, 16.183], [2.645, 7.753, 15.093], [0.506, 9.484, 14.237], [5.902, 0.634, 17.841], [2.002, 2.545, 17.306], [9.667, 6.351, 14.276], [5.155, 7.565, 14.973], [7.054, 7.492, 15.804], [3.835, 9.027, 14.424], [4.007, 5.006, 15.643], [8.073, 5.996, 14.877]]}, "run_times": ["melt and quench of 2 cells with the learned potential PET-MAD, 64 runs (166 atoms): 2,093 to 8,731 s each on 4 vCPUs (AMD EPYC, Intel Xeon).", "r²SCAN relaxation, 128 runs (166 atoms): 123 to 1,197 s each on 16 vCPUs (AMD EPYC, Intel Xeon).", "HSE06 single point, 4 runs (166 atoms): 577 to 977 s each on 16 vCPUs (AMD EPYC, Intel Xeon)."]}